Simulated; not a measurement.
{"formula": "Ba3Al2Ge2", "space_group": "Immm", "property": "electron–phonon coupling and superconductivity", "method": {"name": "Harmonic phonons and their coupling to the electrons by linear response in r²SCAN, without spin–orbit coupling, and then the isotropic Eliashberg equations, with an assumed μ* of 0.13, the conventional value (arXiv:cond-mat/9604124), which we take at the phonons' root mean square energy", "program": "dft", "known_error": "In our tests on 39 superconductors it gave 0.3 to 5.5 times the measured transition temperature, and typically 1.3 times, on 20 its λ was typically 1.5 times the value inferred from experiment, and a few metals that hardly superconduct, or don't, got transitions of up to 12 K."}, "notes": ["The mesh of phonons stands for a supercell 13 Å wide. The electrons' smearing of 0.4 eV, with which the phonons were calculated, can hide a weak charge-density wave. For the sums over the Fermi surface, the phonons and their coupling were interpolated onto a much denser mesh.", "A transition temperature of zero means that none was found down to 0.1 K."], "caution": "Some of these results are doubtful; see the notes after them.", "values": {"electron_phonon_coupling_lambda": 0.35, "lambda_by_the_element_that_moves": {"Ba": 0.15, "Al": 0.12, "Ge": 0.08}, "three_lowest_branches_share_of_lambda_percent": 14, "most_strongly_coupled_share_of_the_zone_that_gives_half_of_lambda_percent": 40, "superconducting_temperature_K": 0.0, "superconducting_temperature_at_other_mu_star_K": {"0.10": 0.23, "0.16": 0}, "superconducting_temperature_anisotropic_K": 0.0, "sommerfeld_coefficient_with_phonon_enhancement_mJ_per_K2_per_mol_of_formula_units": 8.9, "states_of_both_spins_at_fermi_level_per_eV_per_atom": 0.4, "plasma_energy_eV": 2.1, "root_mean_square_fermi_speed_1e6_m_per_s": 0.36, "coupling_weighted_logarithmic_mean_phonon_energy_meV": 13, "coupling_weighted_root_mean_square_phonon_energy_meV": 17, "lambda_times_mean_square_phonon_energy_meV2": 96, "phonon_energy_below_which_half_of_lambda_lies_meV": 12, "highest_phonon_energy_meV": 45}, "structure": {"cell": {"a": 4.348, "b": 5.165, "c": 20.018}, "sites": [["Ba", "2a", 0, 0, 0], ["Ba", "4j", 0.5, 0, 0.1839], ["Al", "4i", 0, 0, 0.4353], ["Ge", "4j", 0.5, 0, 0.3651]], "relaxed_in": "r²SCAN", "starting_structure": "a calculated one from the Materials Project"}, "ground_state": {"method": "r²SCAN", "program": "dft", "energy_above_hull_meV_per_atom": 0, "magnetic_order": "none"}, "notes_on_the_results": {"notes": ["The density of states is averaged over much less than 0.1 eV, and a mean over that range differs from it.", "With an eighth of the points on the mesh for the Fermi surface, λ comes out within 1%. The full mesh's density of states is within 3% of the converged one. The phonons' own mesh wasn't refined. The phonons were calculated directly at none of the wavevectors that would double the primitive cell, so an instability there could be missed."]}, "run_times": {"this_property": ["r²SCAN single point, 2 runs (7 atoms): 6 s (48 k-points) and 50 s (480 k-points) on 4 vCPUs (Intel Xeon).", "r²SCAN relaxation (7 atoms, 160 k-points, 4 steps): 7 s on 16 vCPUs (AMD EPYC).", "r²SCAN DFPT electron–phonon coupling with its ground state, Boltzmann resistivity and Eliashberg equations (7 atoms, 243 k-points, 9-point q-mesh, 4,608-point fine k- and q-mesh): 24 min on 60 vCPUs (Intel Xeon).", "Together these used 24 vCPU-hours."]}}